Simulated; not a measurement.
{"formula": "Rb4Tc6S13", "space_group": "C2/c", "property": "elastic stiffness", "method": {"name": "r²SCAN, from the stresses under strains of about 1% with the atoms relaxed, at 0 K", "program": "dft", "known_error": "In our tests of r²SCAN on semiconductors and insulators without moments, the bulk modulus was typically 6% from the measured one (167 crystals), and the shear modulus 4%, mostly too high (57)."}, "notes": ["The constants are the independent ones, in Voigt's notation, with x along a and y in the plane of a and b.", "The first three moduli are a polycrystal's, as Hill's means of Reuss's and Voigt's bounds, and they give the sound speeds and the Debye temperature. The hydrostatic bulk modulus is a single crystal's, in the limit of zero pressure. The minimum conductivity is Cahill's estimate of what vibrations alone would carry in the same solid fully disordered, at high temperature, and isn't the crystal's.", "An elastically stable crystal can still have unstable vibrations.", "The remaining notes are on the crystal's structure and ground state.", "The gap in r²SCAN is typically 20 to 30% too narrow, by our tests."], "caution": "Some of these results are doubtful; see the notes after them.", "values": {"bulk_modulus_GPa": 28.5, "shear_modulus_GPa": 12.0, "young_modulus_GPa": 31.6, "poisson_ratio": 0.32, "elastically_stable": true, "elastic_constants_GPa": {"C11": 38.1, "C12": 22.9, "C13": 21.2, "C22": 53.0, "C23": 13.8, "C33": 53.7, "C44": 4.1, "C55": 22.6, "C66": 16.2, "C15": -1.6, "C25": -4.0, "C35": -7.5, "C46": 0.2}, "density_g_per_cm3": 3.92, "hydrostatic_bulk_modulus_GPa": 28.0, "bulk_modulus_bounds_GPa": [28.0, 29.0], "shear_modulus_bounds_GPa": [9.7, 14.4], "universal_anisotropy_index": 2.5, "bulk_over_shear_modulus": 2.37, "young_moduli_along_x_y_z_GPa": [23.4, 38.8, 40.0], "linear_compressibilities_along_x_y_z_per_TPa": [14.0, 10.4, 11.4], "longitudinal_sound_speed_km_per_s": 3.37, "transverse_sound_speed_km_per_s": 1.75, "mean_sound_speed_km_per_s": 1.96, "debye_temperature_K": 200, "minimum_lattice_thermal_conductivity_W_per_m_K": 0.45}, "structure": {"cell": {"a": 9.772, "b": 16.83, "c": 14.064, "beta": 99.21}, "sites": [["Rb", "8f", 0.2314, 0.0301, 0.3395], ["Rb", "8f", 0.2354, 0.359, 0.3815], ["Tc", "8f", 0.1229, 0.2217, 0.0753], ["Tc", "8f", 0.1366, 0.2112, 0.8924], ["Tc", "8f", 0.1682, 0.348, 0.9805], ["S", "4e", 0, 0.8545, 0.25], ["S", "8f", 0.0489, 0.1906, 0.3218], ["S", "8f", 0.0492, 0.28, 0.5473], ["S", "8f", 0.064, 0.484, 0.9493], ["S", "8f", 0.1003, 0.0981, 0.9899], ["S", "8f", 0.1567, 0.3488, 0.1483], ["S", "8f", 0.1871, 0.3314, 0.8147]], "relaxed_in": "r²SCAN", "starting_structure": "a calculated one from the Materials Project"}, "ground_state": {"method": "r²SCAN", "program": "dft", "energy_above_hull_meV_per_atom": 0, "magnetic_order": "none"}, "notes_on_the_results": {"notes": ["The crystal is so anisotropic that its polycrystal's shear modulus, and what follows from that, is only a rough guide."]}, "run_times": {"this_property": ["r²SCAN relaxation in a fixed cell for the elastic constants, 9 runs (46 atoms, 18 k-points): from 28 s (3 steps) to 90 s (6 steps) on 16 vCPUs (Intel Xeon), summing to 9.8 min."]}}